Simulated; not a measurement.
{"reaction": "TaCl5(SMe2) → TaCl5 + Me2S", "what": "Loss of SMe2 from pentachloro(dimethyl sulfide)tantalum as a neutral molecule, in the gas", "ligands": {"SMe2": "dimethyl sulfide"}, "about": "Each species is calculated as one uncharged molecule in vacuum, in its lowest form found, whatever its form in a real solid, liquid or vapour. Molecules are chosen to fill series, and some have never been made.", "series": ["Loss of SMe2 from MCl5(SMe2) as a neutral molecule, in the gas", "Loss of L from TaCl5L as a neutral molecule, in the gas"], "method": {"program": "The DFT code, in Gaussian basis sets, with all electrons and scalar relativity (X2C).", "structures": "Shapes, conformers and spins were searched with the learned potential OrbMol-v2. The lowest few of each spin were then relaxed in PBE0-D3(BJ), which also gave the harmonic vibrations. That used x2c-TZVPPall on C and H, and the energies' basis on other atoms.", "energies": "Single points on those structures, each with a search for lower electronic states, in x2c-TZVPPall (quadruple zeta from K on) with added diffuse functions, and with no counterpoise correction. Open shells are unrestricted, and so is a singlet where that lowers it. Each species has the spin that is lowest in ωB97M-V, which is the main method. ωB97M(2) is a double hybrid.", "CCSD(T)": "On restricted Hartree–Fock orbitals, in x2c-TZVPPall, plus MP2's change on going to x2c-QZVPPall with added diffuse functions. Hf to Hg instead have cc-pwCVTZ-PP and cc-pwCVQZ-PP, with core potentials. The valence is correlated, with any shells just under it, and the rest is frozen. It isn't extrapolated to a complete basis.", "thermal_terms": "An ideal gas at 1 bar, of rigid rotors with PBE0-D3(BJ)'s unscaled harmonic vibrations. The entropy of modes under about 100 cm⁻¹ is damped by Grimme's formula. Only one conformer counts, so entropies and free energies of floppy molecules are rough. All the methods share these terms, and the spin–orbit shift.", "charges_and_bond_orders": "Intrinsic charges and spin populations come from the DFT code's own form of intrinsic atomic orbitals, and bond orders are Wiberg–Mayer indices in similar orbitals.", "spin_orbit_coupling": "Its shift is that of self-consistent two-component PBE0, in a triple-zeta basis with spin–orbit core potentials on heavy atoms. A light degenerate radical has its first-order lowering instead, and a free F, Cl or Br atom has its hydride's shift plus that lowering (an atom's from the DFT code's built-in PBE atom)."}, "check_against_measurements": "This reaction counts as unchecked, as the check had too few cases like it. On 25 measured binding enthalpies of neutral ligands (mostly CO on transition metals, and amines and ethers on group 13), ωB97M-V is off by a mean of 13 kJ/mol (12%), and misses the marks that were set beforehand.", "check_of_the_search": "Of 139 random reactions that were searched again, with 2.5 times the effort and other random starts, 0 of 263 species and 2 of 32 saddles came out over 4 kJ/mol lower. The largest fall in a barrier was 41 kJ/mol (13%). The reaction enthalpies moved by a mean of 0.1 kJ/mol (0.04%). That leaves out 1 whose repeat hadn't ended.", "products_less_reactants": {"enthalpy_at_298_K_kJ_per_mol": {"ωB97M-V": 89.9, "PBE0-D3(BJ)": 91.1, "r²SCAN-D4": 85.2, "ωB97M(2)": 94.6, "CCSD(T)": 91.0}, "agreement": "The 5 values agree on its sign. They span 9 kJ/mol, or 10% of ωB97M-V's.", "its_parts_kJ_per_mol": {"ωB97M-V electronic energy": 97.0, "spin–orbit shift": -0.5, "PBE0-D3(BJ) zero-point energy": -6.2, "heating to 298 K": -0.4}, "PBE0-D3(BJ)_entropy_at_298_K_J_per_mol_K": 162, "ωB97M-V_Gibbs_energy_at_1_bar_kJ_per_mol": {"298 K": 42, "500 K": 8, "700 K": -24}, "D3(BJ)_dispersion's_part_of_PBE0's_value_kJ_per_mol": 27.2}, "the_broken_bond_in_PBE0-D3(BJ)": {"ligand": "SMe2", "distances_Å": {"Ta–S": 2.734}, "bond_order": 0.39, "relaxed_force_constant_N_per_m": 69, "ligand's_intrinsic_charge_e": 0.27, "ligand's_Bader_charge_e": 0.15, "electronic_energy_to_part_the_unrelaxed_fragments_kJ_per_mol": 136, "their_relaxation_afterwards_kJ_per_mol": {"the rest": -36, "the ligand": -2}}, "ceilings_on_the_rate": {"method": "A rough ceiling, as no path was searched: the equilibrium constant, times the rate at which the two products would rejoin if every collision of hard spheres 5 Å across did so, and at most kT/h. A barrier to rejoining, a change of spin or the need to line up makes the real rate lower, perhaps by powers of ten. It's the forward rate alone, in the high-pressure limit, so a small molecule at a reactor's pressure can be far slower, and a surface far faster. The rates aren't checked against measurements, and an error of 10 kJ/mol changes one 8-fold at 300 °C. The methods share their entropies, whose error can be tenfold too, and isn't in the spread.", "200 °C": {"log10_of_the_rate_per_s": {"ωB97M-V": 8.3, "PBE0-D3(BJ)": 8.2, "r²SCAN-D4": 8.9, "ωB97M(2)": 7.8, "CCSD(T)": 8.2}, "spread_across_methods_in_powers_of_ten": 1.0, "in_ωB97M-V": {"set_by": "the products' parting", "ΔH_kJ_per_mol": 87, "log10_of_the_prefactor_of_exp(−ΔH/RT)_per_s": 18.0}}, "300 °C": {"log10_of_the_rate_per_s": {"ωB97M-V": 10.0, "PBE0-D3(BJ)": 9.9, "r²SCAN-D4": 10.5, "ωB97M(2)": 9.6, "CCSD(T)": 9.9}, "spread_across_methods_in_powers_of_ten": 0.9, "in_ωB97M-V": {"set_by": "the products' parting", "ΔH_kJ_per_mol": 86, "log10_of_the_prefactor_of_exp(−ΔH/RT)_per_s": 17.8}}, "400 °C": {"log10_of_the_rate_per_s": {"ωB97M-V": 11.2, "PBE0-D3(BJ)": 11.1, "r²SCAN-D4": 11.6, "ωB97M(2)": 10.8, "CCSD(T)": 11.1}, "spread_across_methods_in_powers_of_ten": 0.7, "in_ωB97M-V": {"set_by": "the products' parting", "ΔH_kJ_per_mol": 84, "log10_of_the_prefactor_of_exp(−ΔH/RT)_per_s": 17.7}}}, "species": [{"species": "TaCl5(SMe2)", "name": "pentachloro(dimethyl sulfide)tantalum", "formula": "C2H6Cl5STa", "spin": "singlet", "starts_relaxed": {"by the learned potential": 40, "by DFT, until clearly higher": 3}, "in_PBE0-D3(BJ)": {"bonds_to_the_centre": [{"ligand": "Cl", "count": 1, "distances_Å": {"Ta–Cl": 2.266}, "bond_order": 1.05, "relaxed_force_constant_N_per_m": 269, "ligand's_intrinsic_charge_e": -0.23}, {"ligand": "Cl", "count": 1, "distances_Å": {"Ta–Cl": 2.339}, "bond_order": 0.88, "relaxed_force_constant_N_per_m": 195, "ligand's_intrinsic_charge_e": -0.34}, {"ligand": "Cl", "count": 2, "distances_Å": {"Ta–Cl": 2.325}, "bond_order": 0.92, "relaxed_force_constant_N_per_m": 210, "ligand's_intrinsic_charge_e": -0.32}, {"ligand": "Cl", "count": 1, "distances_Å": {"Ta–Cl": 2.314}, "bond_order": 0.95, "relaxed_force_constant_N_per_m": 221, "ligand's_intrinsic_charge_e": -0.3}, {"ligand": "SMe2", "count": 1, "distances_Å": {"Ta–S": 2.734}, "bond_order": 0.39, "relaxed_force_constant_N_per_m": 69, "ligand's_intrinsic_charge_e": 0.27}], "angles_degrees": {"Cl–Ta–Cl": [89, 96, 97, 98, 165, 166], "Cl–Ta–S": [82, 83, 179]}, "centre's_charge_e": {"intrinsic": 1.25, "Bader": 2.62}, "dipole_moment_D": 4.78, "highest_filled_level_eV": -8.15, "orbital_gap_eV": 4.95, "zero_point_energy_kJ_per_mol": 222.2, "entropy_at_298_K_J_per_mol_K": 519, "strongest_harmonic_infrared_bands_[cm⁻¹,km/mol]": [[153, 28], [355, 285], [376, 57], [398, 70], [1459, 23]], "atoms_Å": "Ta 0.000 0.000 0.000; Cl 1.618 -1.580 0.148; Cl 0.762 0.937 -2.004; Cl 1.109 1.673 1.175; Cl -1.163 -0.523 1.931; Cl -1.537 -1.259 -1.208; C -1.079 3.498 -0.472; S -1.921 1.932 -0.229; C -2.667 1.754 -1.851; H -0.319 3.402 -1.247; H -0.614 3.771 0.471; H -1.825 4.243 -0.747; H -3.296 2.625 -2.031; H -3.278 0.856 -1.835; H -1.895 1.665 -2.614"}}, {"species": "TaCl5", "name": "tantalum pentachloride", "formula": "Cl5Ta", "spin": "singlet", "starts_relaxed": {"by the learned potential": 16, "by DFT, until clearly higher": 3}, "in_PBE0-D3(BJ)": {"bonds_to_the_centre": [{"ligand": "Cl", "count": 3, "distances_Å": {"Ta–Cl": 2.264}, "bond_order": 1.07, "relaxed_force_constant_N_per_m": 247, "ligand's_intrinsic_charge_e": -0.23}, {"ligand": "Cl", "count": 2, "distances_Å": {"Ta–Cl": 2.313}, "bond_order": 0.95, "relaxed_force_constant_N_per_m": 227, "ligand's_intrinsic_charge_e": -0.3}], "angles_degrees": {"Cl–Ta–Cl": [90, 120, 180]}, "centre's_charge_e": {"intrinsic": 1.3, "Bader": 2.6}, "dipole_moment_D": 0.01, "highest_filled_level_eV": -9.15, "orbital_gap_eV": 5.49, "zero_point_energy_kJ_per_mol": 17.2, "entropy_at_298_K_J_per_mol_K": 399, "strongest_harmonic_infrared_bands_[cm⁻¹,km/mol]": [[140, 9], [166, 10], [371, 182], [409, 194]], "atoms_Å": "Ta 0.000 0.000 0.000; Cl -1.525 -1.192 -1.175; Cl 1.696 -1.302 -0.883; Cl 0.947 1.844 -0.910; Cl -1.696 1.304 0.880; Cl 0.581 -0.656 2.087"}}, {"species": "Me2S", "name": "dimethyl sulfide", "formula": "C2H6S", "smiles": "CSC", "spin": "singlet"}], "run_times": ["search over shapes, conformers and spins, with the learned potential OrbMol-v2, 3 runs (6 to 15 atoms): 14 to 62 s each on 4 vCPUs (AMD EPYC, Intel Xeon).", "PBE0-D3(BJ) relaxations and vibrations, in the DFT code (15 atoms): 1,373 s on 8 vCPUs (Intel Xeon).", "single points in four functionals, with PBE0's charges and bond orders, in the DFT code (15 atoms): 164 s on 8 vCPUs (AMD EPYC).", "PBE0-D3(BJ) relaxations and vibrations, in the DFT code, 2 runs (6 to 9 atoms): 12 to 386 s each on 4 vCPUs (AMD EPYC).", "single points in four functionals, with PBE0's charges and bond orders, in the DFT code, 2 runs (6 to 9 atoms): 29 to 61 s each on 4 vCPUs (AMD EPYC).", "PBE0 single points without and with spin–orbit coupling, in the DFT code (15 atoms): 38 s on 8 vCPUs (AMD EPYC).", "CCSD(T) in a triple-zeta basis, and MP2 in a quadruple-zeta one, in the DFT code (15 atoms): 586 s on 32 vCPUs (AMD EPYC).", "PBE0 single points without and with spin–orbit coupling, in the DFT code, 2 runs (6 to 9 atoms): 4 to 8 s each on 4 vCPUs (AMD EPYC).", "CCSD(T) in a triple-zeta basis, and MP2 in a quadruple-zeta one, in the DFT code (6 atoms): 49 s on 16 vCPUs (AMD EPYC).", "CCSD(T) in a triple-zeta basis, and MP2 in a quadruple-zeta one, in the DFT code (9 atoms): 10 s on 8 vCPUs (AMD EPYC).", "PBE0-D3(BJ) single points of the two unrelaxed fragments, in the DFT code (6 atoms): 30 s on 8 vCPUs (AMD EPYC)."]}